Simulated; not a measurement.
{"formula": "La2CuN", "space_group": "Cmcm", "property": "Bader charges", "method": {"name": "r²SCAN, with Bader's analysis of the density", "program": "our DFT code", "known_error": "In our tests on over 100 crystals, our DFT code's and VASP's mean charges of an element differed by 0.01 e in the median, and by about 0.3 e at most, in perchlorates, where our DFT code's match a calculation with all the electrons."}, "notes": ["A Bader charge is not an oxidation state: in a salt it's usually smaller, and in an alloy it also counts how the atoms share the space.", "Our own script averages the atoms' charges, and gives any maximum of the density on a bond between two like atoms of a non-metal or metalloid to those atoms.", "Electrons between the atoms, as in an electride, count as an atom's unless the density has a maximum there."], "values": {"mean_charges_e": {"La": 1.39, "Cu": -0.96, "N": -1.81}, "mean_basin_volumes_Å3": {"La": 23.1, "Cu": 23.9, "N": 15.6}}, "structure": {"cell": {"a": 3.723, "b": 17.886, "c": 5.148}, "sites": [["La", "4c", 0, 0.0934, 0.25], ["La", "4c", 0, 0.2969, 0.25], ["Cu", "4c", 0, 0.4661, 0.25], ["N", "4c", 0, 0.6936, 0.25]], "relaxed_in": "r²SCAN", "starting_structure": "a calculated one from the Open Quantum Materials Database"}, "ground_state": {"method": "r²SCAN", "program": "our DFT code", "energy_above_hull_meV_per_atom": 73, "magnetic_order": "none"}, "run_times": {"this_property": ["Our DFT code, r²SCAN single point with Bader charges (8 atoms, 560 k-points): 60 s on 4 vCPUs (Intel Xeon)."]}}